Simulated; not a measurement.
{"formula": "CuAlF6", "space_group": "R-3", "property": "electronic permittivity and Born charges", "method": {"name": "HSE06 perturbation theory, with the ions held, on the structure from r²SCAN, in its magnetic order", "program": "dft", "known_error": "In our tests of HSE06 on 15 magnetic insulators, beside four in which it gave no value or didn't finish, the electronic permittivity was typically 6% from the measured one, and no crystal's mean error was much over 10%, except in two compounds of Eu, whose values were 20 and 51% too high."}, "notes": ["The indices and the reflectance, at normal incidence, hold well below the gap and above the vibrations, and the polarisability is by Clausius and Mossotti's relation. A single permittivity is a mean over directions, and the single index and the reflectance follow from the mean electronic permittivity. The principal indices are listed lowest first, and the birefringence is their spread.", "Tensors have x along a and y in the plane of a and b, and a Born tensor is that of the atom at its site's listed position, with a row for each direction of the field.", "The structure's stability wasn't tested in HSE06.", "The remaining notes are on the crystal's structure and ground state.", "r²SCAN can choose the wrong magnetic order, or give one to a crystal that really has none."], "caution": "The crystal's structure or ground state is in some doubt; see the notes after the results.", "structure": {"cell": {"a": 4.801, "c": 12.782}, "sites": [["Cu", "3a", 0, 0, 0], ["Al", "3b", 0, 0, 0.5], ["F", "18f", 0.0078, 0.3796, 0.248]], "relaxed_in": "r²SCAN", "starting_structure": "a calculated one from the Alexandria database"}, "values": {"electronic_permittivity": 2.74, "refractive_index": 1.66, "principal_refractive_indices": [1.646, 1.646, 1.674], "birefringence": 0.029, "reflectance_below_the_gap": 0.061, "electronic_polarisability_Å3_per_formula_unit": 7.45, "electronic_permittivity_tensor": [[2.71, 0, 0], [0, 2.71, 0], [0, 0, 2.8]], "born_charges_e": [{"site": "Cu", "mean": 2.78, "tensor": [[2.75, -0.07, 0], [0.07, 2.75, 0], [0, 0, 2.84]]}, {"site": "Al", "mean": 3.65, "tensor": [[3.5, 0.93, 0], [-0.93, 3.5, 0], [0, 0, 3.95]]}, {"site": "F", "mean": -1.07, "tensor": [[-1.24, -0.47, 0.58], [-0.18, -0.84, 0.27], [0.52, 0.38, -1.13]]}]}, "ground_state": {"method": "r²SCAN", "program": "dft", "energy_above_hull_meV_per_atom": 37, "magnetic_order": "ferromagnetic"}, "notes_on_the_results": {"notes": ["The remaining notes are on the crystal's structure and ground state.", "Without a U, the gap in r²SCAN of a compound with moments on an open d shell can be several times too narrow."]}, "run_times": {"this_property": ["HSE06 single point (8 atoms, 4×4×4 k-mesh, spin-polarised): 10 s on 16 vCPUs (Intel Xeon).", "HSE06 DFPT permittivity and Born charges with their ground state (8 atoms, 4×4×4 k-mesh, further k-points of its own for the field's response, spin-polarised): 1.7 min on 16 vCPUs (Intel Xeon).", "Together these used 29 vCPU-minutes."]}}